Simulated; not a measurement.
{"fragment": "Ir", "formula": "Ir", "covered_by": "Zn*, 10 in the cell, or 9.7 a nm²", "face": "Ir(111)", "about": "Part of a network of reactions for the thermal atomic layer deposition of Ir on itself. The slab was cut from the crystal at rev-vdW-DF2's lattice (a = 3.859 Å), and is 11.1 Å thick, with its lowest 67% of atoms held. In rev-vdW-DF2's tests of this slab with Cl, CO and an adatom, a finer k-mesh than the energies' moved an energy of adsorption by up to 0.02 eV (1.0%), a wider cell (where the site was the same) by 0.05 eV (2.3%), and more held layers by 0.06 eV (2.9%), where the percentages are of those energies' mean size.", "method": "Plane-wave PAW DFT in our DFT code. rev-vdW-DF2 made the structures and vibrations, from starts that learned potentials proposed, and r²SCAN+rVV10, optB88-vdW and RPBE are single points on those structures. optB88-vdW is close kin to rev-vdW-DF2, so their agreement shows little. RPBE has no dispersion, so it binds large fragments too weakly, to the slab and to each other. A star marks what is adsorbed. Energies are electronic, with no zero-point energy unless they say so. PET-MAD ran with D3 dispersion. The slab is Ir96, with its lowest 64 atoms held, in a cell of 1.03 nm² by 27.5 Å, with a dipole correction. Its k-mesh is 2×2 shifted for structures and 3×3 shifted for energies, which are extrapolated from a Gaussian smearing of 0.2 eV. Each energy had a search for lower electronic states. rev-vdW-DF2's also tested for a magnet, and the other methods have spin only where it found one. In a bond or a structure the slab's atoms are marked (s) and the layer's (l), and z is from the slab's highest atom under the layer alone. Atoms count as bonded within 1.22 times the sum of their covalent radii plus 0.1 Å, and hollows of different stacking aren't told apart. Wavenumbers are with the slab held still, so by the reduced mass the stretch of a bond to one of its atoms is too low, by up to about half where that atom is much the lighter. The layer is held still too, so the stretch of a heavy atom's bond to one of its light atoms can be several times too low. The layer serves as the surface. Its atoms stay near their places in the lowest arrangement found in which all touch the slab, and none of the slab's moves by over about 1.8 Å. Each energy is taken against that layer alone. Whatever the equation names is added to the whole layer. Whether such a layer would form, or last at a process's temperature, isn't tested here.", "the_layer_alone_in_rev-vdW-DF2": {"copies_by_their_bonds": {"Zn to 3 Ir": 10}, "contacts_of_bonding_length_between_copies": {"Zn–Zn": 21}}, "known_errors": ["Against 9 binding energies of H, O and small molecules on Ru, Rh and Ir, derived from measurements, the mean absolute error was 0.33 eV (29% of the mean size) in rev-vdW-DF2, 0.49 (43%) in r²SCAN+rVV10, 0.33 (29%) in optB88-vdW and 0.29 (25%) in RPBE. In rev-vdW-DF2, all of them were too strong. RPBE's error is mostly that of NH₃ and two alkanes, which it binds too weakly or not at all. In rev-vdW-DF2, 7 differences between them of over 0.2 eV (0.61 on average) were 25% off, and 100% had the right sign. So rev-vdW-DF2 missed our pass mark (0.2 eV and 25%, with differences under 50% off and 85% right in sign). Trends between faces are barely tested. No measured case had a halogen, a precursor or a large ligand, or was on Mo or a compound.", "That check is of clean faces. Among spectators only two values were checked, water's binding among O on Ru and CO's barrier to burning among O on Rh (with 0.44 of a layer, against the measured 0.5), and the mean absolute error was 0.18 eV (20% of the mean size) in rev-vdW-DF2, 0.33 (37%) in r²SCAN+rVV10, 0.18 (21%) in optB88-vdW and 0.27 (30%) in RPBE. These are too few for a pass.", "A lower arrangement may exist. A fragment that is no step's reactant has seldom had such a start.", "Of 161 random states and tops on covered faces, a search twice as long from another seed found one lower by over 0.1 eV for 29 (18%), by 1.12 eV at most, and only a higher one for 25. It found one for 1 of the 2 that had none.", "In 14 random cases with no spin in the narrower cells, VASP's r²SCAN+rVV10 gave the saddles' heights over their two ends within 0.008 eV of this program's on average (1.0% of their mean size), and 0.04 eV at worst."], "search": "The learned potential PET-MAD relaxed 32 starts. Another learned potential relaxed the lowest again, with more starts. DFT relaxed 2 of the proposed structures.", "reaction": "Ir(solid) → Ir*", "its_energy_eV": {"covered": {"rev-vdW-DF2": 0.87, "r²SCAN+rVV10": 0.9, "optB88-vdW": 0.8, "RPBE": 0.82, "range": "0.10 eV, 12% of their mean size (0.10 eV without RPBE)", "signs": "agree"}, "clean": {"rev-vdW-DF2": 1.83, "r²SCAN+rVV10": 1.93, "optB88-vdW": 1.73, "RPBE": 1.72}}, "rise_from_the_clean_face_eV": {"rev-vdW-DF2": -0.96, "r²SCAN+rVV10": -1.03, "optB88-vdW": -0.93, "RPBE": -0.9, "range": "0.13 eV, 14% of their mean size (0.10 eV without RPBE)", "signs": "agree"}, "in_rev-vdW-DF2": {"bonded": "Ir to 3 Ir and 4 Zn", "bonded_on_the_clean_face": "Ir to 3 Ir", "bonds_to_the_slab_Å": {"Ir1–Zn(l)": [2.56, 2.56, 2.6, 2.61], "Ir1–Ir(s)": [2.65, 2.65, 2.8]}, "bader_charge_e": -0.48, "work_function_eV": {"the_layer_alone": 4.64, "with_it": 4.72}, "wavenumbers_cm-1": "82 115 128", "structure_Å": "Ir1 0.00 0.00 2.14; Ir(s) -1.36 -0.55 -0.07; Ir(s) 0.00 1.80 -0.01; Ir(s) 1.36 -0.55 -0.07; Zn(l) 2.58 0.35 2.15; Zn(l) -2.59 0.34 2.15; Zn(l) -1.39 -2.15 2.13; Zn(l) 1.40 -2.15 2.14"}, "run_times": ["a search for a fragment's layers with the learned potential PET-MAD (118 atoms): 1,803 s on 16 vCPUs (AMD EPYC).", "anneals by molecular dynamics, and relaxations with a learned potential, and not DFT (106 atoms): 132 s on one shared H100.", "relaxations with a learned potential, and not DFT, 2 runs (106 to 107 atoms): 1 to 3 s each on one shared H100.", "rev-vdW-DF2 relaxation of a slab in our DFT code, 6 runs (106 to 107 atoms): 66 to 258 s each on 16 vCPUs (AMD EPYC).", "rev-vdW-DF2 single point on a slab in our DFT code, with a search for lower electronic states, 3 runs (106 to 107 atoms): 57 to 1,094 s each on 16 vCPUs (AMD EPYC, Intel Xeon).", "a search for a fragment's poses with the learned potential PET-MAD (107 atoms): 172 s on 16 vCPUs (AMD EPYC).", "r²SCAN+rVV10 single point on a slab in our DFT code, with a search for lower electronic states, 2 runs (106 to 107 atoms): 215 to 278 s each on 16 vCPUs (AMD EPYC, Intel Xeon).", "optB88-vdW single point on a slab in our DFT code, with a search for lower electronic states, 2 runs (106 to 107 atoms): 68 to 107 s each on 16 vCPUs (AMD EPYC).", "RPBE single point on a slab in our DFT code, with a search for lower electronic states, 2 runs (106 to 107 atoms): 58 to 113 s each on 16 vCPUs (AMD EPYC, Intel Xeon).", "rev-vdW-DF2 force constants of an adsorbate by finite differences in our DFT code (107 atoms): 155 s on 16 vCPUs (AMD EPYC)."]}